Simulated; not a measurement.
{"formula": "Na3HF2", "space_group": "Immm", "property": "relaxed structure and formation energy", "method": {"name": "r²SCAN", "program": "dft", "known_error": "On oxides and halides in our tests, it missed measured formation enthalpies by 0.07 eV per atom and volumes by 1% on average. Its competing phases and elements may have used any of our builds. Put on one zero, their energies agreed within 0.13 meV per atom in nine of ten, but about one magnetic run in fifty ended in another state."}, "notes": ["A learned potential took the relaxation's first steps, and DFT finished it. No distortion of lower symmetry was looked for, except any that an order of spins or orbitals brings, so the crystal may be unstable against one.", "The hull is built from a list of measured and predicted phases of these elements, in the same method. Most of those were relaxed by a learned potential and then loosely by DFT, which in a few left the potential's cell as it was.", "A label such as Na1 counts that element's sites, in the structure's order.", "The formation energy is relative to bcc Na, H₂ molecules and F₂ molecules.", "The gap in r²SCAN is typically 20 to 30% too narrow, by our tests."], "caution": "Some of these results are doubtful; see the notes after them.", "structure": {"cell": {"a": 3.29, "b": 4.642, "c": 9.873}, "sites": [["Na", "2a", 0, 0, 0], ["Na", "4i", 0, 0, 0.3292], ["H", "2d", 0.5, 0, 0.5], ["F", "4j", 0.5, 0, 0.1668]], "relaxed_in": "r²SCAN", "before_relaxation": {"source": "a calculated one from the Alexandria database", "space_group": "Immm", "cell": {"a": 3.348, "b": 4.723, "c": 10.031}, "sites": [["Na", "2a", 0, 0, 0], ["Na", "4i", 0, 0, 0.3307], ["H", "2d", 0.5, 0, 0.5], ["F", "4j", 0.5, 0, 0.1668]]}}, "values": {"formation_energy_eV_per_atom": -2.058, "energy_above_hull_meV_per_atom": 6, "cohesive_energy_eV_per_atom": 3.28, "band_gap_eV": 5.15, "gap_is_direct": false, "least_direct_gap_eV": 6.06, "density_g_per_cm3": 2.38, "volume_Å3_per_atom": 12.57, "magnetic_order": "none", "dimensions_of_bonding": 3, "is_polar": false, "nearest_neighbours_Å": {"Na–F": 2.3, "Na–H": 2.32}, "neighbours": {"Na1": "2 H at 2.32 Å and 4 F at 2.33 Å [NaH₂F₄ octahedron]", "Na2": "4 F (2 at 2.30 and 2 at 2.32 Å) and 2 H at 2.36 Å [NaF₄H₂ octahedron]", "H": "6 Na (2 at 2.32 and 4 at 2.36 Å)", "F": "6 Na (2 at 2.30, 2 at 2.32 and 2 at 2.33 Å)"}, "shortest_distances_of_other_pairs_Å": {"Na–Na": 3.25}, "lowest_mixture_of_other_formulas": [{"formula": "NaF", "space_group": "Fm-3m", "share_of_atoms": 0.667, "formation_energy_eV_per_atom": -2.951, "structure_is_from": "the Materials Project"}, {"formula": "NaH", "space_group": "Fm-3m", "share_of_atoms": 0.333, "formation_energy_eV_per_atom": -0.288, "structure_is_from": "the Materials Project"}], "energy_above_that_mixture_meV_per_atom": 6}, "notes_on_the_results": {"notes": ["Through its 2 H and 4 F, each Na shares edges with 12 Na, and corners with 6 Na (Na–F/H–Na 178 to 180°).", "Another structure of this formula, one from OQMD in space group P-3m1, lies 1 meV per atom below the crystal, which counts as a tie, and has nearly the same volume.", "No moments survive from a start with parallel spins.", "The band gap is indirect, from the zone-boundary point k = (0.5, 0.5, 0.5) to the zone-boundary point k = (0, 0, 1). The least direct gap lies at the zone-boundary point k = (0, 0, 1). Here k is in the reciprocal axes of the conventional cell."]}, "run_times": {"relaxation_and_ground_state": ["The learned potential PET-MAD, first guess at the structure, which DFT may not use (6 atoms): 11 s on 4 vCPUs (AMD EPYC).", "r²SCAN single point, 2 runs (6 atoms): 6 s (128 k-points, spin-polarised) and 8 s (480 k-points) on 4 vCPUs (Intel Xeon).", "r²SCAN relaxation (6 atoms, 128 k-points, 4 steps): 8 s on 4 vCPUs (Intel Xeon).", "r²SCAN single point with band energies, 2 runs (6 atoms, 128 k-points): 8 s (bands at 18 k-points) and 13 s (bands at 137 k-points) on 4 vCPUs (Intel Xeon).", "Together these used 3.6 vCPU-minutes."]}}